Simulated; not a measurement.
{"material": "Tb on AlSb(001)", "family": "semiconductors under one contact", "design": {"semiconductor": "AlSb", "face": "(001)", "contact": "Tb"}, "name": "Tb on AlSb(001)", "semiconductor": "AlSb", "semiconductor_face": "(001)", "contact": "Tb", "contact_structure": "hcp", "contact_space_group": "P6_3/mmc", "spin": "none, so any magnetic order is left out", "terminating_element": null, "segregated_element": null, "method": "Periodic cells of alternating semiconductor and contact, each with two interfaces and its own orientation of the contact, which takes the strain. The learned potential PET-MAD chose each cell's endings and arrangement. Our DFT code then relaxed all but the semiconductor's middle in r²SCAN (PAW, 480 eV). A barrier joins r²SCAN's Fermi level to the bulk's HSE06 band edges through the electrostatic potential in that middle, with spin–orbit coupling in the valence edge. It and the interface energy are means of the cell's two interfaces. The interface energy is against the bulk semiconductor and the strained contact, whose strain energy is the learned potential's, at the chemical potentials given, which are in the middle of any range that is left free, and against the pure element for any added atoms. That with no reservoir has each cell at the potentials that favour it least, of those that the two crystals allow. A relaxation has settled once its forces are under 0.12 eV/Å and the next step promises under 0.03 eV, or once they are under 0.35 eV/Å and two steps have gained under 0.03 eV.", "check_against_measurements": {"summary": "The calculated electron barriers were compared with 84 published values, for cleanly laid metals and a few silicides on 16 semiconductors, and their difference between two semiconductors under one contact was 0.42 eV off (root mean square), or 0.38 eV without two partly finished cases. Diamond, SiC, GaN and ZnO were then set aside, as their barriers had been 0.6 to 1.2 eV off in separate checks of changing the contact, and on the other eleven it was 0.30 eV off, against 0.58 eV for predicting none, with barriers that were 0.16 eV too low on average, and nearly 0.4 eV on ZnS, ZnTe and CdTe. The difference between two contacts on one III–V crystal was worse than predicting none, and so was that between two nitrides or other such compounds on Si or Ge. On Ge, counting a later comparison, six of the seven contacts that were calculated under 0.35 eV measure 0.49 to 0.60. The ordered alloys, InAs, GaSb, AlSb, AlP, BP, BAs, BeTe, CdSe, the polar faces of CdS, compound contacts on any of these but Si and Ge, hole barriers, interface energies and the effect of changing the face are unchecked.", "properties": {"electron barrier": {"bar": "missed, with an error in a change of 0.42 eV, against a bar of 0.40 and 1.50 for predicting no change, once two partly finished cases are counted", "least_change_taken_as_resolved": "0.45 eV"}}, "failed": {"a barrier's change between two contacts on one III–V crystal": "an error in a change of 0.22 eV, against a bar of 0.40 and 0.17 for predicting no change", "a barrier's change between two nitrides or other such compounds on Si or Ge": "an error in a change of 0.36 eV, against a bar of 0.40 and 0.26 for predicting no change"}}, "known_limit": "Where our DFT code holds a lanthanide's 4f shell in the core, it uses pslibrary's PAW files with an added f projector. That projector was set by agreement with VASP, so a repeat in VASP isn't wholly independent.", "notes": ["the 4f electrons of Tb are held in the core, as for a trivalent atom", "every interface is clean and at 0 K; the search lets the outer 3 to 4 Å of each crystal mix, which for a reactive metal can take up most or all of the contact, as that may be only 11 Å thick", "the search is short and can miss the lowest arrangement, and the barriers have no image lowering or band bending", "the k-mesh is shifted to leave out the zone's centre, so states at a band's very edge aren't sampled; a negative barrier means that the Fermi level lies in the band, and its size is rough", "VASP supplied the band edges' small steps from the k-mesh to the true extrema, and the spin–orbit shift", "the learned potential was given Y in place of Tb"], "caution": "Some of these results are doubtful; see the notes after them.", "electron_barrier_eV": 0.53, "hole_barrier_eV": 1.04, "hse06_band_gap_eV": 1.57, "interface_energy_J_per_m2": -1.78, "interface_energy_with_no_reservoir_J_per_m2": -1.63, "values_are": "means over the cells", "cells_without_a_result": 0, "barrier_standard_error_eV": 0.45, "barrier_standard_error_is": "from the difference between a cell's two interfaces", "chemical_potentials_against_the_elements_eV": {"Al": -0.27, "Sb": -0.27, "Tb": 0.0}, "cells": [{"contact_face": "(0001)", "contact_strains_percent": [1.5, -2.3], "area_angstrom2": 57.3, "formula": "Al21Sb25Tb24", "electron_barrier_eV": 0.53, "hole_barrier_eV": 1.04, "interface_energy_J_per_m2": -1.78, "rough_electron_barriers_at_the_semiconductors_upper_and_lower_faces_from_the_field_in_its_middle_eV": [0.98, 0.07], "depth_of_the_deepest_atom_whose_bonding_differs_from_the_bulks_angstrom": 4.5, "k_mesh": [4, 4, 1], "largest_force_eV_per_angstrom": 0.097, "relaxation_settled": true, "thickest_mixed_layer_angstrom": 3.5, "contact_atoms": 24, "contact_atoms_over_3.6_angstrom_from_the_semiconductors": 5, "structure_from_the_learned_potential": {"lattice_angstrom": [[4.37, 4.37, 0.0], [-8.74, 4.37, 0.0], [3.146, -0.882, 35.958]], "species": ["Tb", "Tb", "Tb", "Tb", "Tb", "Sb", "Sb", "Al", "Tb", "Tb", "Tb", "Al", "Al", "Tb", "Tb", "Sb", "Sb", "Sb", "Al", "Al", "Al", "Sb", "Sb", "Sb", "Al", "Al", "Al", "Sb", "Sb", "Sb", "Al", "Al", "Al", "Sb", "Sb", "Sb", "Al", "Al", "Al", "Sb", "Sb", "Sb", "Al", "Al", "Al", "Sb", "Sb", "Sb", "Al", "Al", "Tb", "Sb", "Sb", "Tb", "Tb", "Tb", "Sb", "Al", "Sb", "Sb", "Tb", "Tb", "Tb", "Tb", "Tb", "Tb", "Tb", "Tb", "Tb", "Tb"], "cartesian_positions_angstrom": [[-5.923, 5.975, -13.636], [-3.118, 3.061, -13.613], [-2.244, 6.635, -13.556], [0.271, 4.158, -13.523], [-0.421, 0.424, -13.521], [-6.675, 4.311, -11.224], [-2.116, 4.471, -11.058], [2.127, 4.326, -11.063], [-4.442, 6.554, -10.351], [-4.31, 2.197, -10.338], [-0.078, 2.176, -10.344], [-7.758, 4.407, -8.398], [-5.292, 4.338, -8.332], [2.217, 4.363, -8.049], [-2.229, 4.368, -7.99], [-4.365, 6.575, -6.992], [-0.031, 2.274, -7.083], [-4.347, 2.067, -7.068], [-2.185, 2.185, -5.408], [-2.185, 6.555, -5.408], [2.185, 2.185, -5.408], [-2.185, 4.37, -3.863], [-6.555, 4.37, -3.863], [2.185, 4.37, -3.863], [-8.74, 4.37, -2.318], [0.0, 4.37, -2.318], [-4.37, 4.37, -2.318], [0.0, 2.185, -0.772], [-4.37, 2.185, -0.772], [-4.37, 6.555, -0.772], [-2.185, 6.555, 0.772], [-6.555, 6.555, 0.772], [-2.185, 2.185, 0.772], [-6.555, 4.37, 2.318], [2.185, 4.37, 2.318], [-2.185, 4.37, 2.318], [0.0, 4.37, 3.863], [-4.37, 4.37, 3.863], [0.0, 0.0, 3.863], [-4.37, 2.185, 5.408], [-4.37, 6.555, 5.408], [0.0, 2.185, 5.408], [-6.551, 6.456, 6.941], [-2.195, 2.179, 6.93], [-2.19, 6.62, 6.986], [2.342, 4.305, 8.328], [-1.909, 4.386, 8.504], [-6.849, 4.381, 8.655], [-4.344, 4.494, 9.522], [0.47, 3.934, 10.204], [-0.886, 1.072, 10.853], [-4.579, 6.673, 11.276], [-3.868, 2.12, 11.369], [-2.208, 4.76, 11.837], [-6.273, 4.062, 11.871], [1.701, 2.957, 13.081], [-0.338, 0.652, 13.936], [-4.615, 5.243, 14.171], [-0.962, 3.77, 14.343], [-2.376, 6.846, 14.336], [-3.614, 2.108, 14.506], [-5.064, 7.55, 16.399], [-6.081, 4.278, 16.635], [-2.544, 4.988, 16.722], [0.146, 2.451, 16.766], [-3.305, 7.017, 19.465], [-4.118, 3.357, 19.42], [-1.536, 0.799, 19.397], [-6.665, 6.051, 19.584], [-0.642, 4.295, 19.657]]}, "structure_relaxed_in_r2scan": {"lattice_angstrom": [[4.37, 4.37, 0.0], [-8.74, 4.37, 0.0], [3.121, -0.951, 35.818]], "species": ["Tb", "Tb", "Tb", "Tb", "Tb", "Sb", "Sb", "Al", "Tb", "Tb", "Tb", "Al", "Al", "Tb", "Tb", "Sb", "Sb", "Sb", "Al", "Al", "Al", "Sb", "Sb", "Sb", "Al", "Al", "Al", "Sb", "Sb", "Sb", "Al", "Al", "Al", "Sb", "Sb", "Sb", "Al", "Al", "Al", "Sb", "Sb", "Sb", "Al", "Al", "Al", "Sb", "Sb", "Sb", "Al", "Al", "Tb", "Sb", "Sb", "Tb", "Tb", "Tb", "Sb", "Al", "Sb", "Sb", "Tb", "Tb", "Tb", "Tb", "Tb", "Tb", "Tb", "Tb", "Tb", "Tb"], "cartesian_positions_angstrom": [[-5.951, 6.013, -13.57], [-3.16, 3.07, -13.63], [-2.295, 6.656, -13.528], [0.247, 4.178, -13.489], [-0.438, 0.462, -13.485], [-6.66, 4.296, -11.173], [-2.092, 4.494, -11.062], [2.129, 4.289, -11.046], [-4.451, 6.517, -10.305], [-4.251, 2.231, -10.303], [-0.112, 2.152, -10.349], [-7.743, 4.41, -8.438], [-5.302, 4.33, -8.28], [2.211, 4.374, -8.025], [-2.214, 4.341, -7.972], [-4.358, 6.581, -7.004], [-0.025, 2.262, -7.088], [-4.358, 2.067, -7.066], [-2.185, 2.185, -5.408], [-2.185, 6.555, -5.408], [2.185, 2.185, -5.408], [-2.185, 4.37, -3.863], [-6.555, 4.37, -3.863], [2.185, 4.37, -3.863], [-8.74, 4.37, -2.318], [0.0, 4.37, -2.318], [-4.37, 4.37, -2.318], [0.0, 2.185, -0.772], [-4.37, 2.185, -0.772], [-4.37, 6.555, -0.772], [-2.185, 6.555, 0.772], [-6.555, 6.555, 0.772], [-2.185, 2.185, 0.772], [-6.555, 4.37, 2.318], [2.185, 4.37, 2.318], [-2.185, 4.37, 2.318], [0.0, 4.37, 3.863], [-4.37, 4.37, 3.863], [0.0, 0.0, 3.863], [-4.37, 2.185, 5.408], [-4.37, 6.555, 5.408], [0.0, 2.185, 5.408], [-6.547, 6.451, 6.947], [-2.191, 2.166, 6.952], [-2.184, 6.599, 7.001], [2.313, 4.292, 8.35], [-1.91, 4.367, 8.518], [-6.817, 4.371, 8.636], [-4.329, 4.447, 9.607], [0.465, 3.959, 10.258], [-0.902, 1.089, 10.873], [-4.62, 6.613, 11.314], [-3.858, 2.147, 11.409], [-2.186, 4.773, 11.874], [-6.335, 4.043, 11.859], [1.709, 2.988, 13.106], [-0.378, 0.627, 13.922], [-4.554, 5.233, 14.131], [-0.891, 3.838, 14.384], [-2.309, 6.871, 14.342], [-3.527, 2.119, 14.585], [-5.018, 7.532, 16.362], [-6.119, 4.37, 16.584], [-2.532, 5.058, 16.733], [0.129, 2.425, 16.758], [-3.356, 7.084, 19.454], [-4.147, 3.319, 19.335], [-1.668, 0.785, 19.27], [-6.658, 6.072, 19.509], [-0.699, 4.298, 19.599]]}}], "notes_on_the_results": {"notes": ["in cell 1 the two interfaces together are rich in the semiconductor's anions, as the search could choose among a face's endings and add atoms; a real contact with fewer to draw on could have another barrier", "in its cell the two crystals have mixed, so the interface isn't abrupt: the barrier there is that of the mixed layer found, and not of the contact's own crystal and face, and the interface energy includes the heat of that reaction, as far as this thin cell and short search let it go", "the search could add or remove atoms at the chemical potentials given, as if from a reservoir, and the interface energy includes what that gained; had the two crystals been their only source, with pure elements left over, the same cells would give −1.63 J/m², or less if those elements reacted in turn"]}, "run_times": ["structure search with the learned potential PET-MAD (70 atoms): 501 s on 16 vCPUs (AMD EPYC).", "r²SCAN relaxation in our DFT code (70 atoms): 83 s on 16 vCPUs (Intel Xeon).", "r²SCAN single point in our DFT code (70 atoms): 211 s on 16 vCPUs (AMD EPYC)."]}